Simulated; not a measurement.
{"what": "Modifying a surface, as before an etch: H replaced by Cl, on Si₀.₅Ge₀.₅(100)-(2×1), with one H on each dimer atom", "coverage": "1 exchange in the cell, which is 0.8 per nm², or 1/8 for each (1×1) cell of the unreconstructed face", "series": "The coverage changes, through 1, 2, 4, 6 and 8 in the cell.", "method": "Plane-wave PAW DFT in our DFT code, with a smooth cutoff centred on 570 eV, a Γ-centred 3×3 mesh, a dipole correction, and Gaussian smearing of 0.02 eV, extrapolated to zero. Slabs and gases were relaxed in r²SCAN+rVV10. RPBE, rev-vdW-DF2 and HSE06 are single points on the r²SCAN+rVV10 structures and lattice, and of those only rev-vdW-DF2 has dispersion. The cell keeps the untreated lattice, so a modified layer can be strained. Energies have no zero-point, thermal or spin–orbit terms, and none is a barrier. Each slab's energy had a search for lower electronic states, spin-polarised ones included (a lighter one in HSE06). Each gas is the lowest of a few shapes, in each functional's own lowest spin, which needn't be the measured ground state.", "starting_surface": "Ge₂₈H₂₄Si₂₈, over 122.5 Å². The slab was cut from the bulk crystal, with 7 atomic layers and an H-capped back. The lowest 2 layers and their H are held. The alloy is one random arrangement, with each layer half Ge and every dimer Si–Ge, whereas Ge gathers at a real face.", "search": "Basin hopping with short anneals, on the learned potentials PET-MAD-XS and PET-MAD-S (1.6), which have no spin, tried 5,357 structures, with the added atoms on the surface, in its bonds and beneath it. The lowest structures with other added elements were also tried here, first on a learned potential. The surface's own atoms could move, but none was added or lost beyond the exchange, which fixes only the net composition. A structure didn't count if a molecule had come off (but for a hydride that hydrogen bonds hold), if two like added atoms had bonded, if one lay among the held atoms, or if it stood over 6 Å above the starting top. Nor did a plain overlayer beneath which Si and Ge had changed places, though in r²SCAN+rVV10 two such exchanges together lowered the bare face's mean reaction energies with H, F, Cl and Br by 1 to 14% (0.06 to 0.77 eV a cell). DFT calculated 5 of them and relaxed 5, with PET-MAD-S choosing the optimiser's steps. The lowest in this cell needn't be the real surface's form, nor one that it can reach.", "known_errors": "This kind's check against measurements passed for structures, and missed for energies and levels. In r²SCAN+rVV10, 25 bond lengths of adatoms on metals, Si and Ge were off by a mean 1.3% (0.03 Å), and the commonest site was right in all 30 layers, though for I on Ni(100) the lowest structure was a rebuilt one, and not the measured overlayer. It overbound H, O, Cl and I on metals by a mean 12% of the bond to the free atom (0.41 eV in 14 cases, against a mark of 8%), and by 28% in the four with a halogen. On those 14, rev-vdW-DF2 erred by 12% and RPBE by 5%. They take the lowest calculated coverage, which can be below the measured one. In r²SCAN+rVV10, eight changes of a work function, ionisation energy or electron affinity were off by a mean 38% (0.51 eV, against a mark of 25%), and 11 of 12 measured signs were right. The largest error was 87% (2.6 eV), for O on diamond, where the search found a rebuilt layer that the real surface needn't have. No binding energy was checked on a semiconductor. Against nine measured enthalpies of reactions among main-group gases, the bare electronic energies were off by a mean 2% (0.16 eV) in r²SCAN+rVV10, 8% in RPBE, 5% in rev-vdW-DF2 and 2% in HSE06. Against four of tungsten's fluorides, which also lack spin–orbit coupling, r²SCAN+rVV10 overbound by a mean 7% (0.9 eV). Removal energies haven't been checked against measurements, and aren't etch rates. They can jump by several eV between coverages, with how well the hole heals. Of about 1,600 whose remaining atoms another calculation also reached, a fifth were over 10% lower with the rest in its lowest known form. RPBE's removal energies can be far below the others'. In one test each on Si, TiN and HfO₂, relaxing the slabs in RPBE at its own volume raised them by 1, 5 and 19% (up to 0.65 eV), which closed under a fifth of that difference. A second search, twice as hard and from another seed, ended over 0.05 eV a cell above or below the first in 3 of 78 plain overlayers, and in 33 of 76 rebuilt layers. Those 33 differed by a median 3% of the mean reaction energy (0.04 eV), and four by over 10%. On the same structures and one k-point, VASP differed from our DFT code by a mean 0.7% in both 173 reaction energies (0.01 eV) and 100 removal energies (0.03 eV).", "lowest_structure_in_r²SCAN+rVV10": "The added atoms lie on the surface, and break none of its back bonds.", "reaction_energies_eV (negative is downhill)": [{"reaction": "H(surface) + HCl(g) → Cl(surface) + H₂(g)", "mean_from_the_starting_surface": {"r²SCAN+rVV10": -0.87, "RPBE": -0.66, "rev-vdW-DF2": -0.86, "HSE06": -0.67}, "methods_on_its_sign": "they agree"}, {"reaction": "H(surface) + 1/2 Cl₂(g) → Cl(surface) + 1/2 H₂(g)", "mean_from_the_starting_surface": {"r²SCAN+rVV10": -1.83, "RPBE": -1.57, "rev-vdW-DF2": -1.72, "HSE06": -1.66}, "methods_on_its_sign": "they agree"}], "taking_off_an_atom": {"about": "The energy to take one atom of the surface into the gas, alone or with ligands from within 5 Å. PET-MAD-S ranked up to 12 unlike atoms that have enough within that reach, mostly with only their own and the nearest others, and DFT relaxed what the easiest of those left behind. That had no further search, so each value is an upper bound on its reaction's energy in this cell. A lone atom was taken from a modified site. Bonds and moves are net changes, since a like atom can drop into the hole. Only these products were tried.", "from_this_surface": [{"leaves_as": "SiCl(g)", "its_unpaired_electrons_in_r²SCAN+rVV10": 1, "energy_eV": {"r²SCAN+rVV10": 5.75, "RPBE": 4.51, "rev-vdW-DF2": 5.12, "HSE06": 5.52}, "methods_on_the_sign": "they agree", "bonds_cut": {"Ge–Si": 3}, "its_ligands": "It had 1 of its 1 ligand already.", "atoms_tried": 1, "largest_move_of_the_rest_Å": 1.24, "with_the_rest_in_its_lowest_known_form": {"about": "Another calculation reached a lower structure of the remaining atoms, by taking SiH off the starting surface. Getting there from this one may take several hops, which weren't calculated.", "energy_eV": {"r²SCAN+rVV10": 5.59, "RPBE": 4.47, "rev-vdW-DF2": 4.97, "HSE06": 5.31}}}], "from_the_starting_surface": [{"leaves_as": "SiH(g)", "its_unpaired_electrons_in_r²SCAN+rVV10": 1, "energy_eV": {"r²SCAN+rVV10": 6.18, "RPBE": 5.19, "rev-vdW-DF2": 5.57, "HSE06": 5.98}, "methods_on_the_sign": "they agree", "bonds_cut": {"Ge–Si": 2, "Si–Si": 1, "Si–H": 1, "Ge–H": 1}, "net_bonds_gained_by_the_rest": {"Si–H": 1}, "its_ligands": "It had 1 of its 1 ligand, but by the net change it left 1 of those behind, and took 1 from other atoms.", "atoms_tried": 10, "largest_move_of_the_rest_Å": 1.93}, {"leaves_as": "GeH(g)", "its_unpaired_electrons_in_r²SCAN+rVV10": 1, "energy_eV": {"r²SCAN+rVV10": 5.93, "RPBE": 4.78, "rev-vdW-DF2": 5.34, "HSE06": 5.79}, "methods_on_the_sign": "they agree", "bonds_cut": {"Ge–Ge": 2, "Ge–Si": 1}, "its_ligands": "It had 1 of its 1 ligand already.", "atoms_tried": 10, "largest_move_of_the_rest_Å": 1.14, "with_the_rest_in_its_lowest_known_form": {"about": "Another calculation reached a lower structure of the remaining atoms, from another starting surface on the same held atoms. Getting there from this one may take several hops, which weren't calculated.", "energy_eV": {"r²SCAN+rVV10": 5.74, "RPBE": 4.57, "rev-vdW-DF2": 5.11, "HSE06": 5.59}}}]}, "the_modified_layer": {"about": "All in r²SCAN+rVV10, as means over each group. For the surface's own atoms, two numbers are the values before and after the modification. Bonds are judged by distance. A back bond joins two of the starting surface's atoms, other than H and terminal groups, and counts as broken once it's 25% longer or another atom has gone into it. ICOHP (more negative for a stronger covalent bond, and not a bond energy) and the bond order ICOBI come from our DFT code's own, still provisional projection, and compare only between bonds of the same elements. Bader's charges are left out where their basins are in doubt. Löwdin's depend on the projection, and show only trends.", "added_atoms": [{"atoms": "1 Cl, bonded to 1 Si", "height_over_those_Å": 1.94, "Bader_charge_e": -0.79, "Löwdin_charge_e": -0.24, "Cl–Si": {"length_Å": 2.079, "ICOHP_eV": -6.98, "ICOBI": 0.88}}], "lowest_and_highest_added_atom_over_the_starting_top_Å": [0.43, 0.43], "mean_distance_to_the_nearest_like_added_atom_Å": {"Cl": 11.07}, "the_surface's_atoms": [{"atoms": "1 Si, bonded to 1 Cl of the added atoms", "rise_Å": -0.04, "Bader_charge_e": [0.96, 0.95], "change_of_Löwdin_charge_e": 0.21, "back_bonds_an_atom": {"before": 3.0, "kept": 3.0}, "kept_back_bonds": {"to": "Ge", "length_Å": [2.407, 2.406], "ICOHP_eV": [-5.31, -5.29], "ICOBI": [0.921, 0.884]}}], "broken_back_bonds_in_the_cell": 0}, "levels_eV": {"about": "The edges are the highest filled and lowest empty levels on the mesh, from the vacuum over the top face. The whole slab's are often states of its untreated back. They are a thin slab's, which may be surface states, and aren't the bulk's ionisation energy or electron affinity.", "edges": {"r²SCAN+rVV10": {"before": {"whole_slab": [-5.04, -3.58]}, "after": {"whole_slab": [-5.23, -3.78]}}, "HSE06": {"before": {"whole_slab": [-5.24, -3.4]}, "after": {"whole_slab": [-5.45, -3.61]}}}, "rise_of_the_vacuum_level_over_the_held_atoms'_potential": {"r²SCAN+rVV10": 0.19, "RPBE": 0.18, "rev-vdW-DF2": 0.18, "HSE06": 0.2}}, "other_structures": {"others_that_r²SCAN+rVV10_relaxed_to_within_0.01_to_0.2_eV_a_cell": 3, "some_with_other_sites_or_bonds (which needn't be the next lowest)": [{"r²SCAN+rVV10_energy_above_this_one_eV_a_cell": 0.17, "added_atoms": "1 Cl bonded to 1 Ge. Broken bonds of the surface's own: 0."}, {"r²SCAN+rVV10_energy_above_this_one_eV_a_cell": 0.9, "added_atoms": "1 Cl bonded to 1 Si. Broken bonds of the surface's own: 1."}]}, "structure": {"about": "Relaxed in r²SCAN+rVV10, in Cartesian Å, and without its 53 deepest atoms.", "cell": [[11.067, 0.0, 0.0], [0.0, 11.067, 0.0], [0.0, 0.0, 30.0]], "added": ["Cl 11.01 5.50 13.04"], "others": ["H 8.19 2.98 12.60", "H 2.83 2.53 12.58", "H 2.66 8.53 12.57", "H 8.40 8.13 12.56", "H 5.72 5.49 12.51", "H 5.35 0.05 12.50", "H 0.16 11.00 12.47", "Ge 7.78 3.33 11.16", "Ge 3.26 2.18 11.15", "Ge 2.27 8.88 11.13", "Ge 8.79 7.79 11.12", "Si 6.07 5.08 11.11", "Si 4.99 0.46 11.11", "Si 10.52 6.06 11.10", "Si 0.51 10.59 11.07", "Ge 4.23 4.08 9.95", "Ge 6.83 1.44 9.93", "Ge 1.30 6.99 9.91", "Si 9.78 9.61 9.91", "Si 6.99 6.84 9.84", "Ge 9.63 4.23 9.84", "Si 4.08 9.78 9.84", "Si 1.46 1.29 9.82", "Si 5.54 8.31 8.64", "Ge 8.34 11.06 8.64", "Ge 2.74 5.49 8.61"]}, "run_times": ["r²SCAN+rVV10 relaxation of the starting surface in our DFT code, with other functionals' single points (80 atoms): 508 s on 16 vCPUs (AMD EPYC).", "r²SCAN+rVV10 relaxations of a gas in our DFT code, with other functionals' single points, 6 runs (2 atoms): 29 to 682 s each on 8 vCPUs (AMD EPYC).", "relaxations with the treatment undone, on the learned potential PET-MAD-S (1.6): 144 s on 16 vCPUs (AMD EPYC).", "r²SCAN+rVV10 relaxations of the surfaces that products leave behind, in our DFT code, with other functionals' single points, 3 runs (78 atoms): 1,415 to 5,459 s each on 16 vCPUs (AMD EPYC, Intel Xeon).", "HSE06 single points in our DFT code, from r²SCAN+rVV10's states, 2 runs (80 atoms): 74 to 94 s each on one H200.", "HSE06 single points in our DFT code, from r²SCAN+rVV10's states (78 atoms): 52 s on one H100.", "basin hopping on the learned potentials PET-MAD-XS and PET-MAD-S (1.6), 2 runs (80 atoms): 902 to 1,134 s each on 16 vCPUs (AMD EPYC).", "r²SCAN+rVV10 relaxations of a coverage's candidates in our DFT code, with other functionals' single points (80 atoms): 1,609 s on 16 vCPUs (AMD EPYC).", "relaxations with a learned potential, and not DFT (80 atoms): 1 s on one shared H100."]}